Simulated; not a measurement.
{"formula": "BaPt2As2", "space_group": "C2/m", "property": "electric field gradients and quadrupole couplings", "method": {"name": "r²SCAN", "program": "dft", "known_error": "In our tests on 74 crystals, 83 quadrupole couplings of various elements lay typically 10% from the measured ones, and within 25% four times in five, though small ones can be far off."}, "notes": ["The gradients are for atoms at rest. Vzz is the tensor's principal value of largest size. A coupling is the size of eQVzz/h, for the isotope's tabulated quadrupole moment Q (Stone, IAEA, INDC(NDS)-0833, 2021).", "Spin–orbit coupling is left out, which can move the gradients at and beside Pt. In our tests it moved some heavy elements' by next to nothing, and Bi's in Bi₂Se₃ by over half."], "caution": "Some of these results are doubtful; see the notes after them.", "structure": {"cell": {"a": 11.379, "b": 4.737, "c": 4.71, "beta": 107.51}, "sites": [["Ba", "2a", 0, 0, 0], ["Pt", "4i", 0.2368, 0, 0.6565], ["As", "4i", 0.315, 0, 0.2145]], "relaxed_in": "r²SCAN", "starting_structure": "a guess, made by putting other elements into another crystal's structure, and relaxing or resizing it with learned potentials"}, "values": {"sites": {"Ba": {"Vzz_1e21_V_per_m2": -13.7, "asymmetry": 0.14, "isotope": "137Ba", "quadrupole_coupling_size_MHz": 78.0, "highest_NQR_line_MHz": 39.1}, "Pt": {"Vzz_1e21_V_per_m2": null}, "As": {"Vzz_1e21_V_per_m2": -13.4, "asymmetry": 0.6, "Vzz_axis": "at 48° to its shortest bond (to Pt)", "isotope": "75As", "quadrupole_coupling_size_MHz": 101, "highest_NQR_line_MHz": 53.5}}}, "ground_state": {"method": "r²SCAN", "program": "dft", "energy_above_hull_meV_per_atom": 59, "magnetic_order": "none"}, "notes_on_the_results": {"notes": ["In 10²¹ V/m², Vzz comes out as +27.9 (asymmetry 0.22) at Pt. That isn't given as a value, since it's what is left of large parts that cancel, on which our codes have disagreed.", "By Löwdin's projections, As's p orbital along the axis of Vzz holds 1.34 electrons, and the two across it 1.12 each on average. These counts move charge from anions to cations, so they compare only between sites with like neighbours, and to about 0.03 electron. In our tests such counts followed large changes of a gradient, but not always those of about 10%.", "At Ba, a coarser mesh of k-points may change the gradient by up to a quarter, or by 0.04 × 10²¹ V/m² where it is small.", "The remaining notes are on the crystal's structure and ground state.", "The ground state's bands, in r²SCAN, touch or overlap only slightly, and that functional can close a real gap."]}, "run_times": {"this_property": ["r²SCAN single point with electric field gradients, 2 runs (5 atoms): 11 s (1,536 k-points) and 17 s (3,240 k-points) on 16 vCPUs (AMD EPYC).", "r²SCAN single point (5 atoms, 768 k-points): 25 s on 4 vCPUs (AMD EPYC).", "Together these used 9.1 vCPU-minutes."]}}